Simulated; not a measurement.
{"formula": "Ag3FeF7", "space_group": "Cmmm", "property": "band gap", "method": {"name": "HSE06, without phonons or spin–orbit coupling", "program": "The DFT code, with its own PAW data", "known_error": "In our tests on 44 magnetic insulators of 3d metals, HSE06 missed the measured gap, mostly an edge of absorption, by 0.7 eV on average, and was usually too wide."}, "notes": ["HSE06 can hold up moments and open a false gap in a compound that is really a metal, as many with one d electron or a mixed valence are.", "The remaining notes are on the crystal's structure and ground state.", "r²SCAN+U can choose the wrong magnetic order, or give one to a crystal that really has none."], "caution": "The crystal's structure or ground state is in some doubt; see the notes after the results.", "values": {"band_gap_eV": 0.22, "gap_type": null, "least_direct_gap_eV": null, "sizes_of_the_largest_moments_within_atomic_spheres_μB": {"Fe": 4.24, "Ag": 0.33, "F": 0.14}}, "structure": {"cell": {"a": 7.46, "b": 10.677, "c": 3.904}, "sites": [["Ag", "2a", 0, 0, 0], ["Ag", "4f", 0.25, 0.25, 0.5], ["Fe", "2b", 0.5, 0, 0], ["F", "2c", 0.5, 0, 0.5], ["F", "4j", 0, 0.1453, 0.5], ["F", "8p", 0.1854, 0.3747, 0]], "relaxed_in": "r²SCAN+U (U = 2.5 eV on Fe)", "starting_structure": "a guess, made by putting other elements into another crystal's structure, and relaxing or resizing it with learned potentials"}, "ground_state": {"method": "r²SCAN+U", "program": "dft", "energy_above_hull_meV_per_atom": 2, "band_gap_eV": 0.0, "magnetic_order": "antiferromagnetic"}, "notes_on_the_results": {"notes": ["The band edges were sought over the whole zone, but the least direct gap wasn't.", "HSE06's state is the lowest that the DFT code found in a search among other orbitals, spin states and valences, in the ground state's cell and magnetic order.", "It lies 0.7 meV per atom below the state that HSE06 reaches without a search, which over the whole zone has no gap, or one under 0.05 eV.", "So the result hangs on a very small difference in energy.", "Its electrons have less symmetry than the structure, which wasn't relaxed in that state.", "A distortion would probably widen the gap.", "The search can miss a lower state, and doesn't try orders of the charges or orbitals that need a larger cell.", "The gap is from a k-mesh of 48 points, and is 20% narrower on one of 144.", "The remaining notes are on the crystal's structure and ground state.", "In its magnetic order, a distortion strains the crystal by up to 1.3% and shifts atoms by up to 0.06 Å, which is averaged out in the structure that is given.", "The crystal comes out as a metal with its U, which suits insulators: a U favours moments, and an order of charges or orbitals that would open a gap can be missed."]}, "run_times": {"this_property": ["HSE06 single point (22 atoms, 48 k-points, spin-polarised): 1.9 min on 16 vCPUs (Intel Xeon).", "HSE06 search for a lower state of the electrons (22 atoms, 48 k-points, spin-polarised): 26 min on 16 vCPUs (Intel Xeon).", "HSE06 single point with a search for the band edges (22 atoms, 48 k-points, spin-polarised): 1.9 min on 16 vCPUs (Intel Xeon).", "HSE06 single point with a search for the band edges, on a denser k-mesh (22 atoms, 144 k-points, spin-polarised): 7.1 min on 16 vCPUs (Intel Xeon).", "HSE06 single point, repeated for the band edges of the state without a search (22 atoms, 48 k-points, spin-polarised): 33 s on 16 vCPUs (Intel Xeon).", "HSE06 single point for the band edges of the state without a search (22 atoms, 48 k-points, spin-polarised): 63 s on 16 vCPUs (Intel Xeon).", "Together these used 10 vCPU-hours."]}}